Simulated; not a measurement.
{"formula": "PmGd2N3", "space_group": "P-3m1", "property": "band gap", "method": {"name": "HSE06, without phonons or spin–orbit coupling", "program": "our DFT code", "known_error": "In our tests on six semiconductors with 4f electrons in the core, HSE06's gap was narrower than the measured one, mostly an edge of absorption, by 0.35 eV on average and by up to 0.6."}, "notes": ["The least direct gap is taken within one spin.", "Real 4f levels can lie within the gap, and absorb light below it.", "HSE06 with spin–orbit coupling isn't set up here for magnets.", "The remaining notes are on the crystal's structure and ground state.", "Pm is calculated as trivalent, with its 4f electrons held in the core, so their moment and levels are left out. Its PAW file is pslibrary's, regenerated with an added f projector that was set by agreement with VASP.", "r²SCAN can choose the wrong magnetic order in a metal."], "caution": "The crystal's structure or ground state is in some doubt; see the notes after the results.", "values": {"band_gap_eV": 0.18, "gap_type": "indirect", "valence_top_at": "Γ", "conduction_bottom_at": "M", "least_direct_gap_eV": 0.56, "least_direct_gap_at": "M", "band_gap_with_spin_orbit_eV": null}, "structure": {"cell": {"a": 3.547, "c": 8.693}, "sites": [["Pm", "1a", 0, 0, 0], ["Gd", "2d", "1/3", "2/3", 0.3356], ["N", "1b", 0, 0, 0.5], ["N", "2d", "1/3", "2/3", 0.8284]], "relaxed_in": "r²SCAN", "starting_structure": "a calculated one from the Open Quantum Materials Database"}, "ground_state": {"method": "r²SCAN", "program": "our DFT code", "energy_above_hull_meV_per_atom": 5, "band_gap_eV": 0.0, "magnetic_order_without_the_4f_moments_of_Pm": "ferromagnetic", "kind_of_order_is_decided_in_this_method": false}, "notes_on_the_results": {"notes": ["Both edges belong to the majority spin.", "The remaining notes are on the crystal's structure and ground state.", "The magnetic order is undecided, since the lowest states are too close to rank with confidence.", "The ground state's bands, in r²SCAN, touch or overlap only slightly, and that functional can close a real gap."]}, "run_times": {"this_property": ["Our DFT code, HSE06 single point with band energies, 3 runs (6 atoms, 144 k-points, spin-polarised): from 90 s (bands at 2 k-points) to 2.5 min (bands at 6 k-points) on 16 vCPUs (Intel Xeon), summing to 5.7 min.", "Our DFT code, PBEsol+U single point, 2 runs (6 atoms, 36 k-points, spin-polarised): 7 s each on 4 vCPUs (Intel Xeon).", "Our DFT code, PBEsol+U search for the lowest filling of the orbitals (6 atoms, 36 k-points, spin-polarised, light settings): 6 s on 4 vCPUs (Intel Xeon).", "Together these used 92 vCPU-minutes."]}}